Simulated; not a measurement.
{"formula": "CuZnP2O7", "space_group": "C2", "property": "dielectric response", "method": {"name": "r²SCAN finite displacements for the vibrations and the Born charges, by forces and Berry phases, and HSE06 perturbation theory for the electronic permittivity, at 0 K, in its magnetic order", "program": "dft", "known_error": "In our tests of this method on magnetic insulators in which HSE06 gave a value, most of them with a U, the electronic permittivity was typically 5% from the measured one (12 crystals, whose mean errors reached 10%), and the static one typically 7% (15, many measured at room temperature, whose mean errors reached 21%)."}, "notes": ["Perturbation theory here doesn't take r²SCAN with spin, so the electronic permittivity is HSE06's, on the same structure.", "The indices and the reflectance, at normal incidence, hold well below the gap and above the vibrations, and the polarisability is by Clausius and Mossotti's relation. A single permittivity is a mean over directions, and the single index and the reflectance follow from the mean electronic permittivity. The principal indices are listed lowest first, and the birefringence is their spread.", "Tensors have x along a and y in the plane of a and b, and a Born tensor is that of the atom at its site's listed position, with a row for each direction of the field. An element's sites are numbered in the structure's order.", "The listed frequencies are harmonic, at Γ and transverse, with each degenerate set given once. Stability away from Γ wasn't calculated.", "The remaining notes are on the crystal's structure and ground state.", "r²SCAN can choose the wrong magnetic order, or give one to a crystal that really has none."], "caution": "Some of these results are doubtful; see the notes after them.", "values": {"static_permittivity": null, "electronic_permittivity": 3.04, "ionic_permittivity": null, "refractive_index": 1.74, "principal_refractive_indices": [1.696, 1.766, 1.77], "birefringence": 0.074, "reflectance_below_the_gap": 0.074, "electronic_polarisability_Å3_per_formula_unit": 11.5, "static_permittivity_tensor": null, "electronic_permittivity_tensor": [[2.96, 0, 0.11], [0, 3.13, 0], [0.11, 0, 3.04]], "born_charges_e": [{"site": "Cu", "mean": 2.28, "tensor": [[2.08, 0, 0.2], [0, 2.51, 0], [0.27, 0, 2.25]]}, {"site": "Zn", "mean": 2.43, "tensor": [[2.4, 0, 0.11], [0, 2.68, 0], [0.17, 0, 2.21]]}, {"site": "P", "mean": 4.04, "tensor": [[4.06, 0.31, 0.13], [0.1, 3.81, 0.39], [-0.1, 0.04, 4.24]]}, {"site": "O1", "mean": -2.06, "tensor": [[-3.9, 0, 0.8], [0, -0.99, 0], [0.77, 0, -1.28]]}, {"site": "O2", "mean": -1.85, "tensor": [[-1.51, 0.03, -0.72], [0.14, -1.54, 0.32], [-0.66, 0.17, -2.5]]}, {"site": "O3", "mean": -1.78, "tensor": [[-1.45, -0.12, -0.01], [-0.05, -2.23, -0.86], [0.1, -0.87, -1.67]]}, {"site": "O4", "mean": -1.73, "tensor": [[-1.4, -0.09, 0.04], [-0.01, -2.14, 0.56], [0.05, 0.72, -1.65]]}], "infrared_active_frequencies_cm-1": [12, 81, 86, 136, 155, 190, 201, 202, 288, 312, 353, 365, 371, 393, 394, 405, 462, 504, 519, 528, 568, 584, 717, 929, 1032, 1039, 1049, 1108, 1132, 1136], "permittivity_that_each_adds": null, "other_optical_frequencies_cm-1": [], "highest_polar_longitudinal_frequency_cm-1": 1236}, "structure": {"cell": {"a": 6.716, "b": 8.197, "c": 4.542, "beta": 107.5}, "sites": [["Cu", "2a", 0, 0, 0], ["Zn", "2a", 0, 0.6211, 0], ["P", "4c", 0.2077, 0.3075, 0.4075], ["O", "2b", 0, 0.2934, 0.5], ["O", "4c", 0.1181, 0.8123, 0.2824], ["O", "4c", 0.2175, 0.1541, 0.2217], ["O", "4c", 0.207, 0.4616, 0.227]], "relaxed_in": "r²SCAN", "starting_structure": "a calculated one from the Materials Project"}, "ground_state": {"method": "r²SCAN", "program": "dft", "energy_above_hull_meV_per_atom": 15, "magnetic_order": "antiferromagnetic"}, "notes_on_the_results": {"notes": ["The static permittivity is too unsure to count as a result. A polar vibration, at 12 cm⁻¹, is too near zero to tell whether the crystal would distort, since for such a vibration a real frequency under 24 cm⁻¹ can't be told from an imaginary one. As calculated, the static permittivity would be 7.41 along b, and from 7.28 to 568 in the plane of a and c, with a mean of 194. The polar vibrations' mean frequency, weighted by what each adds and taken over inverse squares, is only roughly 12 cm⁻¹.", "The lowest optical vibration's kinetic energy is 68% Zn and 23% O, and the highest one's 59% O and 41% P.", "In this method a strain lowers the structure's energy, so it is mechanically unstable, and these values are for it undistorted.", "Where the gap without exact exchange is narrow or closed, as it is here, HSE06's electronic permittivity can be far off.", "For comparison, the crystal was relaxed again and calculated wholly in PBEsol, with a U of 7 eV on Cu. Its volume there is 0.1% larger. Its gap on the k-mesh is then 1.68 eV. That gives a mean electronic permittivity of 3.62 and no firm static one, with the lowest vibration at 19i cm⁻¹. That relaxation, and any run in PBEsol with phonons or Berry phases, count in this record's times, but not in its values.", "The remaining notes are on the crystal's structure and ground state.", "The crystal lies 15 meV per atom above another structure of this formula, one from the Materials Project in space group P-1.", "Without a U, the gap in r²SCAN of a compound with moments on an open d shell can be several times too narrow."]}, "run_times": {"this_property": ["r²SCAN finite-difference Γ-point phonons with their ground state (22 atoms, 60 k-points, spin-polarised): 4.5 min on 16 vCPUs (AMD EPYC).", "r²SCAN single point with Berry-phase polarisation, 34 runs (22 atoms, 140 k-points, spin-polarised): 17 to 54 s each on 16 vCPUs, summing to 17 min.", "HSE06 single point (22 atoms, 20 k-points, spin-polarised): 35 s on 16 vCPUs (AMD EPYC).", "HSE06 DFPT permittivity and Born charges with their ground state (22 atoms, 20 k-points, further k-points of its own for the field's response, spin-polarised): 2.7 min on 32 vCPUs (AMD EPYC).", "PBEsol+U single point, 4 runs (22 atoms, spin-polarised): from 13 s (24 k-points, light settings) to 17 s (40 k-points) on 4 vCPUs (AMD EPYC), summing to 60 s.", "PBEsol+U single point (22 atoms, 162 k-points, spin-polarised): 27 s on 16 vCPUs (AMD EPYC).", "PBEsol+U search for the lowest filling of the orbitals, 2 runs (22 atoms, 12 k-points, spin-polarised, light settings): 15 to 38 s each on 4 vCPUs (AMD EPYC).", "PBEsol+U relaxation (22 atoms, 40 k-points, spin-polarised, 7 steps): 16 s on 16 vCPUs (AMD EPYC).", "PBEsol+U single point with band energies, 2 runs (22 atoms, 162 k-points, spin-polarised): 28 s (bands at 110 k-points) and 34 s (bands at 43 k-points) on 16 vCPUs (AMD EPYC).", "PBEsol+U DFPT Γ-point phonons, permittivity and Born charges with their ground state (22 atoms, 60 k-points, further k-points of its own for the field's response, spin-polarised): 2.9 min on 16 vCPUs (AMD EPYC).", "Together these used 8.7 vCPU-hours."]}}